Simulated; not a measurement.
{"formula": "AlAs", "space_group": "F-43m", "property": "surface energy and band edges", "of": {"face": "(3 1 1)", "terminations": ["Al, with As at 0.43 Å beneath it as cut", "As, with Al at 0.43 Å beneath it as cut"]}, "method": {"name": "r²SCAN on a slab", "program": "dft"}, "notes": ["The cut breaks 11.2 Al–As (2.46 Å) bonds per nm², for the two new faces together.", "The slab's two sides differ, so its energy and stress are their means, and any pair of numbers is in the order of the terminations.", "The slab is bare and stoichiometric. A learned potential (PET-OMat) chose its cut.", "The remaining notes are on the crystal's structure and ground state.", "The gap in r²SCAN is typically 20 to 30% too narrow, by our tests."], "caution": "Some of these results are doubtful; see the notes after them.", "values": {"mean_surface_energy_J_per_m2": null, "ionisation_energy_eV": null, "electron_affinity_eV": null}, "structure": {"cell": {"a": 5.678}, "sites": [["Al", "4a", 0, 0, 0], ["As", "4c", 0.25, 0.25, 0.25]], "relaxed_in": "r²SCAN", "starting_structure": "a measured one from the Crystallography Open Database", "slab": {"atoms": 48, "thickness_A": 20.5, "surface_cell": {"a": 6.95, "b": 8.03, "gamma": 73.2}}}, "ground_state": {"method": "r²SCAN", "program": "dft", "energy_above_hull_meV_per_atom": 0, "magnetic_order": "none"}, "notes_on_the_results": {"notes": ["As cut, the slab has an electric field inside, from a polar cut or from charge that passes between its sides, and it wasn't relaxed. Another termination of this face needn't have one. Such a field tilts a slab's levels, and makes its energy depend on its thickness. So its figures are unreliable, and none is given as a value."], "on_the_method": {"known_error": "None applies, since it gives no value."}}, "run_times": {"this_property": ["The learned potential PET-OMat, first guess at the structure, which DFT may not use (2 atoms): 10 s on 4 vCPUs (Intel Xeon).", "The learned potential PET-OMat, screening and relaxations of candidate slabs, 4 runs (at most 128 atoms): from 32 s (1 face) to 72 s (7 faces) on 16 vCPUs (AMD EPYC), summing to 3.1 min.", "r²SCAN relaxation in a fixed cell, 2 runs (cell with vacuum): 33 s (16 atoms, 12 k-points, 3 steps) and 2.5 min (20 atoms, 9 k-points, 5 steps) on 4 vCPUs.", "r²SCAN relaxation in a fixed cell, 2 runs (cell with vacuum, 3 steps): 21 s (28 atoms, 9 k-points) and 22 s (22 atoms, 12 k-points) on 16 vCPUs (AMD EPYC).", "r²SCAN single point, 10 runs: from 2 s (2 atoms, 285 k-points) to 57 s (28 atoms, 16 k-points, cell with vacuum) on 4 vCPUs, summing to 2.8 min.", "r²SCAN single point, 6 runs: from 8 s (2 atoms, 4,900 k-points) to 6.2 min (48 atoms, 56 k-points, cell with vacuum) on 16 vCPUs, summing to 10 min.", "r²SCAN single point with band energies, 2 runs (cell with vacuum): 23 s (22 atoms, 20 k-points, bands at 33 k-points) and 40 s (28 atoms, 16 k-points, bands at 28 k-points) on 16 vCPUs (AMD EPYC).", "r²SCAN single point with band energies, 2 runs (2 atoms, bands at 1 k-point): 1 s (5×5×5 k-mesh) and 3 s (6×6×6 k-mesh) on 4 vCPUs.", "HSE06 single point with band energies (2 atoms, 6×6×6 k-mesh, bands at 1 k-point): 5 s on 16 vCPUs (Intel Xeon).", "HSE06 single point, 2 runs (9 k-points, cell with vacuum): 61 s (16 atoms) and 2.5 min (20 atoms) on 16 vCPUs.", "Together these used 5.4 vCPU-hours.", "These runs were for 4 cuts of its faces together."]}}